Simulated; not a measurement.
{"formula": "Hg4As2O7", "space_group": "Pnma", "property": "refractive index and optical absorption", "method": {"name": "r²SCAN by independent particles, moved to HSE06's gap, without excitons, local fields, phonons or spin–orbit coupling", "program": "dft", "known_error": "In our tests on 54 crystals with direct gaps over 1.2 eV, it missed the refractive index measured below the gap by 3% on average, while Abbe numbers were about a quarter too high, and absorption near the edge was often only half the measured."}, "notes": ["Local fields, which are strong in a molecule or a molecular ion, would lower the index most along its bonds, and can halve the birefringence. If p, d or f levels of Hg form a band edge, spin–orbit coupling mixes them, which can brighten a weak or forbidden transition, though not one that parity forbids, and can shrink the spread between polarisations.", "The onsets share the error of HSE06's gap. In our tests on 150 semiconductors to which it gave 1 to 4 eV, HSE06 missed the measured gap by 0.3 eV on average, and was up to about 1 eV too narrow in ionic ones.", "The remaining notes are on the crystal's structure and ground state.", "The gap in r²SCAN is typically 20 to 30% too narrow, by our tests."], "structure": {"cell": {"a": 9.998, "b": 12.291, "c": 7.348}, "sites": [["Hg", "8d", 0.0087, 0.0969, 0.0593], ["Hg", "8d", 0.106, 0.0482, 0.5534], ["As", "4c", 0.241, 0.25, 0.7763], ["As", "4c", 0.3057, 0.25, 0.1833], ["O", "4c", 0.0874, 0.25, 0.8655], ["O", "4c", 0.3607, 0.25, 0.9503], ["O", "4c", 0.4583, 0.25, 0.287], ["O", "8d", 0.2262, 0.6361, 0.1558], ["O", "8d", 0.2303, 0.1311, 0.217]], "relaxed_in": "r²SCAN", "starting_structure": "a measured one from the Crystallography Open Database"}, "values": {"refractive_index_at_long_wavelengths": 2.14, "electronic_permittivity": 4.57, "refractive_index_at_589_nm": 2.26, "refractive_index_at_589_nm_by_polarisation": {"along a": 2.24, "along b": 2.35, "along c": 2.19}, "birefringence_at_long_wavelengths": 0.114, "birefringence_at_589_nm": 0.16, "abbe_number": null, "onset_of_direct_absorption_at_1_per_μm_eV": 2.56, "onset_above_band_gap_eV": 0.27, "onset_of_direct_absorption_at_10_per_μm_eV": 3.65, "direct_absorption_at_589_nm_per_μm": 0, "efficiency_of_an_ideal_solar_cell_0.5_μm_thick_by_direct_absorption_percent": 11.0}, "ground_state": {"method": "r²SCAN", "program": "dft", "energy_above_hull_meV_per_atom": 9, "magnetic_order": "none"}, "notes_on_the_results": {"notes": ["Every transition is moved up by 0.60 eV, which makes the least direct gap 2.29 eV, as in HSE06. That is also its band gap.", "The transition across r²SCAN's least direct gap, at Γ, is weak: its Kane energy 2|p|²/m is 0.85 eV, as a mean over polarisations (0.00 along a, 2.6 along b and 0.00 along c). The first transition at that point whose mean Kane energy is 1 eV or more lies 1.08 eV higher.", "Some polarisation reaches 1 per μm at 2.31 eV, and at 3.27 eV all of them do, a spread of 0.96 eV. By axis, it is first reached at 3.06 eV along a, 2.31 eV along b and 3.27 eV along c.", "Up to 9 eV, the mean ε₂, smoothed by 0.1 eV, has a peak of 5.9 at 5.2 eV.", "The mean index rises by 0.1009 from 656 to 486 nm, for an Abbe number of 12.5, which doesn't count, since the crystal absorbs at or near those wavelengths.", "Sunlight (AM1.5G) offers 9.2 mA/cm² above the band gap of 2.29 eV, of which a film 500 nm thick on a mirror, with no reflection at its front, absorbs 6.1. With only the radiative loss of a perfect absorber with that gap, a film's efficiency would be 11.0%."]}, "run_times": {"this_property": ["HSE06 single point with band energies (52 atoms, 8 k-points, bands at 3 k-points): 35 s on 32 vCPUs (AMD EPYC).", "r²SCAN single point with independent-particle optics (52 atoms, 24 k-points, 484 bands, k·p interpolation between the k-points): 2.8 min on 16 vCPUs (Intel Xeon).", "r²SCAN single point with independent-particle optics (52 atoms, 24 k-points, 1 k-point for the optics, 78 empty bands): 37 s on 16 vCPUs (AMD EPYC).", "Together these used 74 vCPU-minutes."]}}